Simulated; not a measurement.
{"series": "Se in place of As at the dislocations of AlAs", "what_changes": "the dislocation", "about": "These values are gathered from the members' own records, and the series may have further members that aren't given here. A pair of members is compared in the methods that have both. The methods disagree on it if two put it in opposite orders, each by more than any stated margin, and it's otherwise too close to tell if one is within that margin. Signs are counted likewise. A percentage is null where the mean size is within the margin. Agreement between methods doesn't show that they're right.", "quantities": [{"quantity": "the binding energy at the best place found, with the Fermi level at mid-gap unless a note says otherwise, in eV (positive for attraction)", "methods_and_checks": ["Plane-wave PAW DFT, on periodic arrays of dislocations 1 to 4 nm apart. r²SCAN relaxed the structures, and the other methods are single points. This kind of calculation missed its small check against measurements. In Si, r²SCAN binds neutral O 44% and neutral B 90% more strongly than measured, and neutral Au 53% more weakly, though measurements average over sites. A weaker check of sites, mostly against images of nitride alloys, passed with 9 of 10: in eight cases in GaN, AlN and diamond (four from one experiment) r²SCAN puts the solute on the observed side of the core, as its size alone would, and in GaN it picks the dislocation that gathers more Al, but not the one that gathers more Mg. Binding energies in other hosts, and the charge levels, are unchecked."], "members": [{"member": "90° Shockley partial (Al core; double period)", "note": "Its charge is +1 at the core and +1 in the perfect crystal. Its record lists doubts.", "r²SCAN": 0.6, "HSE06": 0.6}, {"member": "90° Shockley partial (As core; double period)", "note": "Its charge is −1 at the core and +1 in the perfect crystal. Its record lists doubts."}, {"member": "30° Shockley partial (Al core)", "note": "Its charge is +1 at the core and +1 in the perfect crystal. Its record lists doubts.", "r²SCAN": 0.4}, {"member": "30° Shockley partial (As core)", "note": "Its charge is −1 at the core and +1 in the perfect crystal. Its record lists doubts.", "r²SCAN": 0.97, "dielectric-dependent r²SCAN hybrid": 0.9}, {"member": "perfect 60° dislocation (Al core)", "note": "Its charge is +1 at the core and +1 in the perfect crystal. Its record lists doubts.", "r²SCAN": 0.14, "HSE06": 0.14, "dielectric-dependent r²SCAN hybrid": 0.14}, {"member": "perfect 60° dislocation (As core)", "note": "Its charge is +1 at the core and +1 in the perfect crystal. Its record lists doubts.", "r²SCAN": 0.64, "HSE06": 0.6, "dielectric-dependent r²SCAN hybrid": 0.67}]}]}